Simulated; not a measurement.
{"formula": "Rb2HgNiF6", "space_group": "Fm-3m", "property": "relaxed structure and formation energy", "method": {"name": "r²SCAN+U (U = 2.4 eV on Ni)", "program": "dft", "known_error": "On oxides and halides with a U in our tests, it missed measured formation enthalpies by 0.03 eV per atom and volumes by 1% on average. Its competing phases and elements may have used any of our builds. Put on one zero, their energies agreed within 0.13 meV per atom in nine of ten, but about one magnetic run in fifty ended in another state."}, "notes": ["A learned potential took the relaxation's first steps, and DFT finished it. No distortion of lower symmetry was looked for, except any that an order of spins or orbitals brings, so the crystal may be unstable against one.", "The values with spin–orbit coupling rest on a further run, with no atom moved and the spins started along c. All the others leave it out.", "The hull is built from a list of measured and predicted phases of these elements, in the same method. Most of those were relaxed by a learned potential and then loosely by DFT, which in a few left the potential's cell as it was.", "The energies of the metals with a U, and of O₂, F₂ and Cl₂, each have a shift that is fitted to measured formation enthalpies.", "In our tests on fluorides of Cr and Co, the method favoured the metal's higher valence by about 0.2 eV per metal atom, which bears on the energy above the hull.", "The formation energy is relative to bcc Rb, solid Hg, Ni's fitted energy and F₂'s fitted energy.", "Our list of phases has no other structure of this formula, so none was compared.", "Its gap is called direct or indirect in the zone of the magnetic cell, which is twice as large as the crystal's primitive cell and folds its bands.", "In our tests on five chlorides and bromides, the gap in r²SCAN with a U was up to 1.5 eV too narrow. We have tested no fluoride, whose gap may be several eV too narrow.", "r²SCAN+U can choose the wrong magnetic order, or give one to a crystal that really has none."], "values": {"formation_energy_eV_per_atom": -2.422, "energy_above_hull_meV_per_atom": 0, "band_gap_eV": 2.34, "gap_is_direct": true, "least_direct_gap_eV": 2.34, "density_g_per_cm3": 5.71, "volume_Å3_per_atom": 15.83, "magnetic_order": "antiferromagnetic", "kind_of_order_is_decided_in_this_method": true, "net_moment_μB_per_formula_unit": 0.0, "formation_energy_with_spin_orbit_eV_per_atom": -2.416, "band_gap_with_spin_orbit_eV": 2.29, "dimensions_of_bonding": 3, "is_polar": false, "nearest_neighbours_Å": {"Ni–F": 2.01, "Hg–F": 2.29, "Rb–F": 3.04}, "neighbours": {"Rb": "12 F at 3.04 Å [RbF₁₂ cuboctahedron]", "Hg": "6 F at 2.29 Å [HgF₆ octahedron]", "Ni": "6 F at 2.01 Å [NiF₆ octahedron]", "F": "1 Ni at 2.01 Å, 1 Hg at 2.29 Å (Ni–F–Hg 180°) and 4 Rb at 3.04 Å"}, "shortest_distances_of_other_pairs_Å": {"Rb–Hg": 3.72, "Rb–Ni": 3.72}, "lowest_mixture_of_other_formulas": [{"formula": "RbHgF3", "space_group": "Pnma", "share_of_atoms": 0.5, "formation_energy_eV_per_atom": -2.187, "structure_is_by_analogy": true}, {"formula": "RbNiF3", "space_group": "Pm-3m", "share_of_atoms": 0.5, "formation_energy_eV_per_atom": -2.649, "structure_is_by_analogy": true}], "energy_above_that_mixture_meV_per_atom": -4}, "structure": {"cell": {"a": 8.587}, "sites": [["Rb", "8c", 0.25, 0.25, 0.25], ["Hg", "4a", 0, 0, 0], ["Ni", "4b", 0.5, 0.5, 0.5], ["F", "24e", 0.2663, 0, 0]], "relaxed_in": "r²SCAN+U (U = 2.4 eV on Ni)", "before_relaxation": {"source": "a calculated one from the Alexandria database", "space_group": "Fm-3m", "cell": {"a": 8.725}, "sites": [["Rb", "8c", 0.25, 0.25, 0.25], ["Hg", "4a", 0, 0, 0], ["Ni", "4b", 0.5, 0.5, 0.5], ["F", "24e", 0.2666, 0, 0]]}}, "notes_on_the_results": {"notes": ["Through its 6 F, Hg shares corners with 6 Ni. Through its 6 F, Ni shares corners with 6 Hg. That count leaves out Rb.", "The RbHgF₃ in the mixture lies 11 meV per atom below a measured form, which is in space group Pm-3m (COD 1527534).", "The RbNiF₃ in the mixture lies 2 meV per atom below a measured form, which is in space group P6_3/mmc (COD 1526766).", "The relaxed crystal is itself among the listed phases, one from our own calculations.", "Occupations of the d shells' natural orbitals, out of 1 for each spin, with U = 2.4 eV on Ni: Ni, majority 1.00 × 3, 0.99 × 2 and minority 1.00 × 3, 0.10 × 2."]}, "run_times": {"relaxation_and_ground_state": ["The learned potential PET-OMat, first guess at the structure, which DFT may not use (10 atoms): 8 s on 4 vCPUs (AMD EPYC).", "r²SCAN+U single point, 7 runs: from 7 s (10 atoms, 4×4×4 k-mesh, light settings) to 37 s (20 atoms, 108 k-points, spin-polarised) on 4 vCPUs (Intel Xeon), summing to 1.9 min.", "r²SCAN+U relaxation (10 atoms, 4×4×4 k-mesh, spin-polarised, 5 steps): 20 s on 4 vCPUs (Intel Xeon).", "r²SCAN+U single point with band energies, 2 runs (20 atoms, 108 k-points, spin-polarised): 17 s (bands at 19 k-points) and 59 s (bands at 65 k-points) on 16 vCPUs (Intel Xeon).", "r²SCAN+U single point with band energies (20 atoms, 36 k-points, bands at 11 k-points, spin-polarised): 38 s on 4 vCPUs (Intel Xeon).", "r²SCAN+U+SOC single point with band energies (20 atoms, 36 k-points, bands at 11 k-points): 31 s on 16 vCPUs (Intel Xeon).", "Together these used 40 vCPU-minutes."]}}